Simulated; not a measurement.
{"material": "amorphous B₂O₃ on SiGe₃", "family": "amorphous insulators on silicon, germanium and other cubic channels", "design": {"channel": "SiGe3", "host": "B", "guest": null, "share": 0.3, "nitrogen": 0}, "what": "one periodic stack of amorphous B₂O₃ and SiGe₃(001), with two interfaces", "formula": "B62Ge64O109Si24", "method": "A stack is periodic, with two abrupt interfaces on SiGe₃(001), and has no native oxide, interlayer, hydrogen or fixed charge. The insulator has just enough extra anions to take the electrons of the faces' cut bonds. The channel is an unstrained, ordered cell of eight atoms, and not a random alloy. The insulator was melted and quenched between the faces by the learned potential PET-MAD, with every mass set to 25 u, under restraints that keep the channel whole, its back bonds free of anions, the anions apart and the film unpolarised. Then r²SCAN relaxed it for up to about eight steps at one k-point, with the channel's inner planes held, and lined up the two sides by the potentials at their atoms. The insulator's edges are medians over 6 cells of the glass alone, which PET-MAD quenched and r²SCAN relaxed. They are from PBE0 with 1/ε∞ of exact exchange, in one snapshot of PET-MAD's zero-point and 300 K vibrations. The channel's edges are HSE06's at r²SCAN's lattice, with the valence edge raised as spin–orbit coupling raises r²SCAN's. The code is our DFT code, but for the channel's lattice and spin–orbit shift and the glass's ε∞, which are VASP's.", "check_against_measurements": {"summary": "This method failed its check, against internal photoemission from one group on 12 channels and photoemission from seven groups on silicon. Between channels, a change in the insulator's conduction edge over the channel's valence edge was 0.68 eV off (root mean square), where 0.5 was allowed and predicting no change gives 0.70. A change of insulator was 0.69 eV off for electrons, against 0.64, and 0.87 for holes, against 0.92. Without silica, both were about twice as far off as predicting no change. Against internal photoemission, the conduction edges of insulators other than silica lay 0.5 eV too low on silicon, on average, and 0.5 eV too high on germanium. Barriers for holes were 0.7 eV too high on average, and Al₂O₃'s and HfO₂'s on silicon 0.9 to 2.3 eV too high. Nine of the alloy channels weren't compared, SiGe among them. The channel's gap, which the barrier for electrons subtracts, is unchecked, as are the density, the permittivity and the bonds.", "properties": {}}, "caveats": ["The potential feels no long-range field, and it sets where the ions near the interface end up, and so the interface's dipole. Melting eight pairs again in r²SCAN moved their mean barriers by up to 0.7 eV, and the standard errors leave that out.", "A stack has a gap if r²SCAN gives it over 0.3 eV at its one k-point. The others are averaged in, and the mean is unsound if they are the majority.", "By our own rule, a cell is partly crystallised if its cations' strongest Bragg peak is over half a perfect crystal's. Glassy ones have 0.15 to 0.4 of it, and some lie between.", "The hybrid's gaps of these glasses can miss those of real films by about 2 eV either way. Silica's is 9.9 eV against a measured 8.9 (Afanas'ev and Stesmans, 2000)."], "this_stack": {"electron_barrier_ev": 4.344, "hole_barrier_ev": 5.223, "r2scan_gap_at_one_k_point_ev": 1.284}, "mean_of_all_stacks": {"electron_barrier_ev": 4.46, "hole_barrier_ev": 5.106, "percent_with_a_gap": 80.0}, "partly_crystallised": false, "strongest_bragg_peak_of_the_cations": 0.131, "mean_atom_of_the_channel_faces": {"bonds_to_insulator_anions": 2.0, "bonds_to_insulator_cations": 0.0, "bonds_along_the_face": 0.0, "share_with_under_four_bonds": 0.0}, "largest_force_left_ev_angstrom": 0.13, "quench_ps": 14.4, "structure_from_learned_potential": {"lattice_angstrom": [[11.229, 0.0, 0.0], [0.0, 11.229, 0.0], [0.0, 0.0, 33.815]], "sites_fractional": [["Ge", 0.9899, 0.9675, 0.4137], ["Ge", 0.2199, 0.2484, 0.4173], ["Ge", 0.0433, 0.5446, 0.4163], ["Ge", 0.2517, 0.7509, 0.4066], ["Ge", 0.461, 0.9581, 0.415], ["Ge", 0.7529, 0.2529, 0.4118], ["Ge", 0.5121, 0.4999, 0.4149], ["Ge", 0.7633, 0.7808, 0.4093], ["Ge", 0.3568, 0.1168, 0.3769], ["Ge", 0.387, 0.6243, 0.3716], ["Ge", 0.8864, 0.1248, 0.3746], ["Ge", 0.8772, 0.6254, 0.3753], ["Si", 0.1351, 0.394, 0.3731], ["Si", 0.1225, 0.8714, 0.3677], ["Si", 0.6275, 0.3747, 0.3714], ["Si", 0.6213, 0.8875, 0.3708], ["Si", 0.2456, 0.9986, 0.3312], ["Si", 0.2584, 0.5038, 0.3315], ["Si", 0.7524, 0.007, 0.3328], ["Si", 0.7516, 0.4996, 0.3332], ["Ge", 0.0078, 0.2592, 0.334], ["Ge", 0.9966, 0.746, 0.3305], ["Ge", 0.494, 0.2457, 0.3347], ["Ge", 0.5065, 0.7546, 0.3312], ["Ge", 0.1264, 0.1236, 0.2906], ["Ge", 0.3736, 0.3764, 0.2906], ["Ge", 0.1264, 0.6236, 0.2906], ["Ge", 0.3736, 0.8764, 0.2906], ["Ge", 0.6264, 0.1236, 0.2906], ["Ge", 0.8736, 0.3764, 0.2906], ["Ge", 0.6264, 0.6236, 0.2906], ["Ge", 0.8736, 0.8764, 0.2906], ["Ge", 0.0014, 0.9986, 0.2481], ["Ge", 0.2486, 0.2514, 0.2481], ["Ge", 0.0014, 0.4986, 0.2481], ["Ge", 0.2486, 0.7514, 0.2481], ["Ge", 0.5014, 0.9986, 0.2481], ["Ge", 0.7486, 0.2514, 0.2481], ["Ge", 0.5014, 0.4986, 0.2481], ["Ge", 0.7486, 0.7514, 0.2481], ["Ge", 0.3736, 0.1236, 0.2066], ["Ge", 0.3736, 0.6236, 0.2066], ["Ge", 0.8736, 0.1236, 0.2066], ["Ge", 0.8736, 0.6236, 0.2066], ["Si", 0.1264, 0.3764, 0.2066], ["Si", 0.1264, 0.8764, 0.2066], ["Si", 0.6264, 0.3764, 0.2066], ["Si", 0.6264, 0.8764, 0.2066], ["Si", 0.2486, 0.9986, 0.166], ["Si", 0.2486, 0.4986, 0.166], ["Si", 0.7486, 0.9986, 0.166], ["Si", 0.7486, 0.4986, 0.166], ["Ge", 0.0014, 0.2514, 0.166], ["Ge", 0.0014, 0.7514, 0.166], ["Ge", 0.5014, 0.2514, 0.166], ["Ge", 0.5014, 0.7514, 0.166], ["Ge", 0.1264, 0.1236, 0.1245], ["Ge", 0.3736, 0.3764, 0.1245], ["Ge", 0.1264, 0.6236, 0.1245], ["Ge", 0.3736, 0.8764, 0.1245], ["Ge", 0.6264, 0.1236, 0.1245], ["Ge", 0.8736, 0.3764, 0.1245], ["Ge", 0.6264, 0.6236, 0.1245], ["Ge", 0.8736, 0.8764, 0.1245], ["Ge", 0.0004, 0.0014, 0.0822], ["Ge", 0.2459, 0.2513, 0.0821], ["Ge", 0.9987, 0.5047, 0.0817], ["Ge", 0.2464, 0.7493, 0.0821], ["Ge", 0.5017, 0.0004, 0.0804], ["Ge", 0.7469, 0.2498, 0.0817], ["Ge", 0.5043, 0.4976, 0.0822], ["Ge", 0.7488, 0.7483, 0.0812], ["Ge", 0.3644, 0.1218, 0.04], ["Ge", 0.3704, 0.6155, 0.0429], ["Ge", 0.8701, 0.1212, 0.0407], ["Ge", 0.8676, 0.62, 0.0379], ["Si", 0.1259, 0.3822, 0.0424], ["Si", 0.1213, 0.8755, 0.0417], ["Si", 0.6272, 0.3755, 0.0399], ["Si", 0.631, 0.875, 0.0397], ["Si", 0.2641, 0.9707, 0.0023], ["Si", 0.2711, 0.4735, 0.0019], ["Si", 0.7726, 0.9752, 0.0002], ["Si", 0.7637, 0.474, 0.9976], ["Ge", 0.9788, 0.2767, 0.0049], ["Ge", 0.9804, 0.7703, 0.0002], ["Ge", 0.4778, 0.2665, 0.0018], ["Ge", 0.4797, 0.7609, 0.0039], ["B", 0.8454, 0.651, 0.5084], ["B", 0.9675, 0.6624, 0.9284], ["B", 0.7883, 0.2748, 0.7263], ["O", 0.7331, 0.5122, 0.6537], ["O", 0.0227, 0.2481, 0.8261], ["O", 0.487, 0.306, 0.4876], ["O", 0.1893, 0.5592, 0.5453], ["B", 0.9394, 0.108, 0.7303], ["B", 0.0521, 0.9289, 0.7139], ["O", 0.6969, 0.8956, 0.6465], ["O", 0.037, 0.8191, 0.731], ["O", 0.4828, 0.087, 0.6787], ["O", 0.2686, 0.507, 0.7782], ["B", 0.5325, 0.2334, 0.5922], ["B", 0.3202, 0.5774, 0.8061], ["O", 0.8685, 0.3571, 0.6434], ["B", 0.4759, 0.6213, 0.7055], ["O", 0.9162, 0.6554, 0.5424], ["O", 0.8729, 0.8813, 0.986], ["O", 0.4699, 0.8545, 0.7808], ["O", 0.7097, 0.042, 0.9626], ["B", 0.995, 0.1614, 0.8576], ["O", 0.299, 0.1834, 0.6594], ["O", 0.1131, 0.7336, 0.5173], ["O", 0.3723, 0.8775, 0.0037], ["O", 0.2711, 0.0348, 0.8909], ["B", 0.6744, 0.3964, 0.5854], ["O", 0.3228, 0.7089, 0.5214], ["O", 0.012, 0.604, 0.896], ["B", 0.2662, 0.8107, 0.6305], ["O", 0.7437, 0.2741, 0.7642], ["O", 0.2172, 0.3991, 0.5902], ["O", 0.5113, 0.2619, 0.8877], ["O", 0.6957, 0.7386, 0.8348], ["O", 0.1236, 0.6418, 0.7531], ["B", 0.2863, 0.9664, 0.5385], ["O", 0.6102, 0.144, 0.5037], ["O", 0.632, 0.2949, 0.6043], ["B", 0.1349, 0.0131, 0.4864], ["O", 0.8629, 0.8869, 0.4293], ["O", 0.2475, 0.7927, 0.7269], ["B", 0.3428, 0.0305, 0.8578], ["O", 0.6961, 0.5251, 0.9579], ["B", 0.1382, 0.7529, 0.7364], ["O", 0.7373, 0.6036, 0.5022], ["O", 0.3578, 0.8464, 0.4316], ["B", 0.3866, 0.6294, 0.6388], ["B", 0.648, 0.5841, 0.6696], ["B", 0.6664, 0.6229, 0.4695], ["O", 0.3558, 0.971, 0.7209], ["O", 0.9331, 0.0638, 0.8509], ["O", 0.6792, 0.8859, 0.7818], ["O", 0.0051, 0.4642, 0.46], ["B", 0.9308, 0.0044, 0.5952], ["B", 0.2654, 0.9006, 0.7016], ["O", 0.0845, 0.1156, 0.5011], ["B", 0.2628, 0.483, 0.5653], ["B", 0.6179, 0.7952, 0.5548], ["O", 0.3973, 0.4046, 0.4328], ["B", 0.0383, 0.2278, 0.7832], ["O", 0.5644, 0.905, 0.8416], ["O", 0.8508, 0.6034, 0.8492], ["B", 0.4174, 0.2403, 0.8631], ["O", 0.5661, 0.9732, 0.7291], ["O", 0.1537, 0.6491, 0.4331], ["O", 0.6596, 0.1436, 0.4343], ["O", 0.2345, 0.0263, 0.5691], ["B", 0.9435, 0.3557, 0.8333], ["O", 0.0493, 0.2347, 0.9599], ["O", 0.777, 0.9325, 0.8423], ["O", 0.0339, 0.2026, 0.8924], ["O", 0.3095, 0.6603, 0.9136], ["O", 0.5705, 0.5474, 0.6981], ["O", 0.5866, 0.5368, 0.4593], ["O", 0.37, 0.3768, 0.9888], ["B", 0.5817, 0.9062, 0.7612], ["O", 0.2833, 0.4508, 0.9039], ["B", 0.4794, 0.5059, 0.5835], ["O", 0.2914, 0.258, 0.4645], ["O", 0.6919, 0.1955, 0.9146], ["O", 0.8305, 0.3334, 0.8236], ["B", 0.8886, 0.3819, 0.604], ["B", 0.4618, 0.0093, 0.7094], ["O", 0.1205, 0.2885, 0.6393], ["O", 0.6236, 0.7659, 0.5941], ["B", 0.5987, 0.0996, 0.466], ["O", 0.3565, 0.6916, 0.7989], ["O", 0.0778, 0.1992, 0.4359], ["B", 0.6559, 0.7883, 0.6325], ["O", 0.8661, 0.3774, 0.9856], ["O", 0.5935, 0.4779, 0.5717], ["O", 0.4615, 0.1738, 0.6169], ["O", 0.237, 0.9669, 0.5016], ["B", 0.4217, 0.7401, 0.7696], ["O", 0.3522, 0.863, 0.9203], ["O", 0.8819, 0.9638, 0.5595], ["O", 0.8502, 0.6516, 0.9391], ["O", 0.9537, 0.0034, 0.7134], ["B", 0.1856, 0.5399, 0.7503], ["O", 0.4773, 0.6832, 0.7402], ["B", 0.1537, 0.9688, 0.5928], ["B", 0.0423, 0.1986, 0.4757], ["B", 0.7446, 0.9788, 0.6221], ["O", 0.5256, 0.7489, 0.5332], ["O", 0.707, 0.8597, 0.5362], ["B", 0.5721, 0.2212, 0.9197], ["O", 0.3097, 0.8643, 0.6625], ["O", 0.1541, 0.9665, 0.6981], ["O", 0.5186, 0.2091, 0.9554], ["O", 0.8267, 0.3669, 0.4398], ["O", 0.0396, 0.7256, 0.9531], ["O", 0.8818, 0.1287, 0.9359], ["B", 0.7606, 0.9462, 0.5585], ["B", 0.5307, 0.229, 0.5159], ["O", 0.3371, 0.5392, 0.8436], ["O", 0.7619, 0.1294, 0.8146], ["O", 0.5182, 0.0095, 0.4609], ["O", 0.3546, 0.9297, 0.8357], ["B", 0.8201, 0.0395, 0.8349], ["O", 0.4969, 0.2396, 0.5535], ["B", 0.1966, 0.2416, 0.6665], ["O", 0.346, 0.33, 0.8507], ["O", 0.464, 0.5518, 0.6209], ["B", 0.4097, 0.7864, 0.5326], ["O", 0.048, 0.0246, 0.5991], ["O", 0.1632, 0.4584, 0.7206], ["O", 0.6902, 0.6196, 0.894], ["B", 0.3777, 0.7478, 0.9298], ["O", 0.4011, 0.1304, 0.8465], ["O", 0.9258, 0.7002, 0.4807], ["B", 0.6804, 0.8638, 0.8249], ["B", 0.9285, 0.3696, 0.4622], ["O", 0.0864, 0.3235, 0.7665], ["B", 0.7448, 0.6612, 0.859], ["B", 0.394, 0.3242, 0.4634], ["B", 0.2108, 0.6681, 0.5287], ["O", 0.7947, 0.4091, 0.5793], ["O", 0.6904, 0.0031, 0.5863], ["B", 0.4134, 0.1479, 0.6527], ["O", 0.7486, 0.362, 0.7021], ["O", 0.4743, 0.7194, 0.9532], ["O", 0.995, 0.449, 0.8502], ["O", 0.224, 0.9949, 0.9568], ["O", 0.8703, 0.1942, 0.7138], ["O", 0.8585, 0.0188, 0.6277], ["B", 0.9986, 0.7, 0.5148], ["O", 0.3855, 0.636, 0.6794], ["O", 0.9916, 0.1293, 0.7681], ["B", 0.7791, 0.2406, 0.8005], ["O", 0.2208, 0.5401, 0.963], ["O", 0.3864, 0.9001, 0.5449], ["O", 0.9569, 0.2768, 0.4872], ["B", 0.281, 0.96, 0.9224], ["O", 0.645, 0.7024, 0.6602], ["B", 0.4631, 0.8958, 0.8222], ["B", 0.1123, 0.3567, 0.606], ["B", 0.7606, 0.1231, 0.9373], ["B", 0.1377, 0.3432, 0.729], ["B", 0.9866, 0.1876, 0.9296], ["B", 0.9484, 0.5554, 0.8652], ["B", 0.2721, 0.5515, 0.926], ["B", 0.7441, 0.5981, 0.9288], ["O", 0.1764, 0.857, 0.607], ["O", 0.0865, 0.9548, 0.4549], ["O", 0.3843, 0.4872, 0.5594], ["O", 0.003, 0.3813, 0.5896], ["O", 0.3127, 0.7012, 0.6173], ["O", 0.1594, 0.2496, 0.7058], ["B", 0.7825, 0.4069, 0.6663], ["O", 0.675, 0.7258, 0.4482], ["B", 0.3228, 0.4403, 0.8658]]}, "structure_after_r2scan": {"lattice_angstrom": [[11.229, 0.0, 0.0], [0.0, 11.229, 0.0], [0.0, 0.0, 33.815]], "sites_fractional": [["Ge", 0.9879, 0.9635, 0.4118], ["Ge", 0.2213, 0.2443, 0.4155], ["Ge", 0.0436, 0.5412, 0.4151], ["Ge", 0.2494, 0.75, 0.4061], ["Ge", 0.4593, 0.9561, 0.4147], ["Ge", 0.7508, 0.2522, 0.411], ["Ge", 0.5091, 0.4959, 0.4135], ["Ge", 0.7612, 0.7781, 0.4095], ["Ge", 0.3567, 0.1139, 0.3765], ["Ge", 0.3855, 0.6237, 0.3716], ["Ge", 0.8853, 0.1241, 0.3751], ["Ge", 0.8756, 0.6235, 0.3761], ["Si", 0.1362, 0.3922, 0.3728], ["Si", 0.1215, 0.8697, 0.3669], ["Si", 0.6269, 0.3732, 0.3708], ["Si", 0.6203, 0.8844, 0.3712], ["Si", 0.245, 0.9975, 0.3305], ["Si", 0.258, 0.503, 0.3309], ["Si", 0.7511, 0.0058, 0.3328], ["Si", 0.7514, 0.4993, 0.3327], ["Ge", 0.0072, 0.2577, 0.3337], ["Ge", 0.9947, 0.7438, 0.3302], ["Ge", 0.493, 0.2444, 0.334], ["Ge", 0.5056, 0.7537, 0.3308], ["Ge", 0.1264, 0.1236, 0.2906], ["Ge", 0.3736, 0.3764, 0.2906], ["Ge", 0.1264, 0.6236, 0.2906], ["Ge", 0.3736, 0.8764, 0.2906], ["Ge", 0.6264, 0.1236, 0.2906], ["Ge", 0.8736, 0.3764, 0.2906], ["Ge", 0.6264, 0.6236, 0.2906], ["Ge", 0.8736, 0.8764, 0.2906], ["Ge", 0.0014, 0.9986, 0.2481], ["Ge", 0.2486, 0.2514, 0.2481], ["Ge", 0.0014, 0.4986, 0.2481], ["Ge", 0.2486, 0.7514, 0.2481], ["Ge", 0.5014, 0.9986, 0.2481], ["Ge", 0.7486, 0.2514, 0.2481], ["Ge", 0.5014, 0.4986, 0.2481], ["Ge", 0.7486, 0.7514, 0.2481], ["Ge", 0.3736, 0.1236, 0.2066], ["Ge", 0.3736, 0.6236, 0.2066], ["Ge", 0.8736, 0.1236, 0.2066], ["Ge", 0.8736, 0.6236, 0.2066], ["Si", 0.1264, 0.3764, 0.2066], ["Si", 0.1264, 0.8764, 0.2066], ["Si", 0.6264, 0.3764, 0.2066], ["Si", 0.6264, 0.8764, 0.2066], ["Si", 0.2486, 0.9986, 0.166], ["Si", 0.2486, 0.4986, 0.166], ["Si", 0.7486, 0.9986, 0.166], ["Si", 0.7486, 0.4986, 0.166], ["Ge", 0.0014, 0.2514, 0.166], ["Ge", 0.0014, 0.7514, 0.166], ["Ge", 0.5014, 0.2514, 0.166], ["Ge", 0.5014, 0.7514, 0.166], ["Ge", 0.1264, 0.1236, 0.1245], ["Ge", 0.3736, 0.3764, 0.1245], ["Ge", 0.1264, 0.6236, 0.1245], ["Ge", 0.3736, 0.8764, 0.1245], ["Ge", 0.6264, 0.1236, 0.1245], ["Ge", 0.8736, 0.3764, 0.1245], ["Ge", 0.6264, 0.6236, 0.1245], ["Ge", 0.8736, 0.8764, 0.1245], ["Ge", 0.9987, 0.0025, 0.0823], ["Ge", 0.2452, 0.2518, 0.0826], ["Ge", 0.9987, 0.5041, 0.0821], ["Ge", 0.2468, 0.7499, 0.0823], ["Ge", 0.5007, 0.001, 0.0811], ["Ge", 0.7464, 0.2504, 0.0823], ["Ge", 0.5027, 0.5, 0.0835], ["Ge", 0.749, 0.7489, 0.0819], ["Ge", 0.3649, 0.1234, 0.0404], ["Ge", 0.3706, 0.6157, 0.0424], ["Ge", 0.8668, 0.1217, 0.04], ["Ge", 0.8676, 0.6202, 0.0384], ["Si", 0.1247, 0.3814, 0.042], ["Si", 0.1217, 0.877, 0.0419], ["Si", 0.6257, 0.3789, 0.0419], ["Si", 0.6307, 0.876, 0.0405], ["Si", 0.267, 0.9705, 0.0034], ["Si", 0.271, 0.4725, 0.0022], ["Si", 0.7718, 0.9723, 0.0002], ["Si", 0.7626, 0.474, 0.9991], ["Ge", 0.9762, 0.2766, 0.0048], ["Ge", 0.9817, 0.77, 0.0017], ["Ge", 0.4776, 0.2718, 0.0051], ["Ge", 0.4831, 0.7617, 0.0047], ["B", 0.8366, 0.6412, 0.5088], ["B", 0.9646, 0.6624, 0.93], ["B", 0.8056, 0.2798, 0.7307], ["O", 0.7385, 0.5242, 0.6607], ["O", 0.021, 0.245, 0.8273], ["O", 0.4824, 0.3084, 0.4884], ["O", 0.1963, 0.5372, 0.5454], ["B", 0.9581, 0.1132, 0.7298], ["B", 0.0868, 0.9418, 0.7092], ["O", 0.637, 0.9027, 0.6462], ["O", 0.0787, 0.8366, 0.729], ["O", 0.5204, 0.1242, 0.6796], ["O", 0.2921, 0.5288, 0.7763], ["B", 0.5396, 0.2409, 0.5925], ["B", 0.326, 0.6038, 0.8069], ["O", 0.8891, 0.3822, 0.6514], ["B", 0.4768, 0.6298, 0.713], ["O", 0.9104, 0.6374, 0.5422], ["O", 0.8751, 0.8809, 0.9871], ["O", 0.4585, 0.8908, 0.7787], ["O", 0.7099, 0.0281, 0.9606], ["B", 0.9918, 0.1519, 0.8575], ["O", 0.3261, 0.2078, 0.6722], ["O", 0.1084, 0.7058, 0.5162], ["O", 0.3729, 0.8755, 0.0041], ["O", 0.2992, 0.0601, 0.8958], ["B", 0.6874, 0.3969, 0.5915], ["O", 0.3181, 0.6864, 0.5161], ["O", 0.0089, 0.6031, 0.8976], ["B", 0.2615, 0.772, 0.6329], ["O", 0.773, 0.2847, 0.7697], ["O", 0.2326, 0.4001, 0.597], ["O", 0.5027, 0.2813, 0.8979], ["O", 0.694, 0.7317, 0.8346], ["O", 0.144, 0.645, 0.7425], ["B", 0.2397, 0.929, 0.5439], ["O", 0.6078, 0.1456, 0.503], ["O", 0.6459, 0.2883, 0.6051], ["B", 0.1266, 0.0032, 0.486], ["O", 0.8606, 0.8856, 0.4289], ["O", 0.2818, 0.8095, 0.7437], ["B", 0.3598, 0.0556, 0.8605], ["O", 0.694, 0.5258, 0.9595], ["B", 0.1715, 0.7631, 0.7394], ["O", 0.7259, 0.6007, 0.503], ["O", 0.3545, 0.8462, 0.4315], ["B", 0.3812, 0.5964, 0.6487], ["B", 0.6464, 0.5929, 0.6742], ["B", 0.6597, 0.6222, 0.4691], ["O", 0.3862, 0.9837, 0.7047], ["O", 0.9265, 0.0583, 0.8494], ["O", 0.6709, 0.8786, 0.782], ["O", 0.0067, 0.4585, 0.4586], ["B", 0.9018, 0.9742, 0.6088], ["B", 0.2989, 0.9302, 0.6843], ["O", 0.081, 0.1093, 0.499], ["B", 0.2746, 0.4791, 0.5696], ["B", 0.5941, 0.8016, 0.5532], ["O", 0.3942, 0.4019, 0.4321], ["B", 0.0426, 0.2312, 0.7849], ["O", 0.5566, 0.8951, 0.8418], ["O", 0.8456, 0.5953, 0.8515], ["B", 0.43, 0.2642, 0.8664], ["O", 0.5826, 0.989, 0.7298], ["O", 0.1507, 0.648, 0.4323], ["O", 0.6564, 0.1432, 0.4337], ["O", 0.1617, 0.9723, 0.5716], ["B", 0.9406, 0.3483, 0.8389], ["O", 0.0431, 0.232, 0.9593], ["O", 0.7684, 0.9266, 0.8425], ["O", 0.0353, 0.1873, 0.8924], ["O", 0.309, 0.6726, 0.9182], ["O", 0.5788, 0.5646, 0.706], ["O", 0.5818, 0.5361, 0.4579], ["O", 0.3696, 0.3768, 0.9878], ["B", 0.5764, 0.9156, 0.7621], ["O", 0.2915, 0.464, 0.9043], ["B", 0.4867, 0.4988, 0.5922], ["O", 0.2922, 0.2513, 0.4632], ["O", 0.6829, 0.1784, 0.9118], ["O", 0.8265, 0.3167, 0.8351], ["B", 0.9043, 0.3922, 0.6112], ["B", 0.4967, 0.0306, 0.7048], ["O", 0.1391, 0.2696, 0.6402], ["O", 0.5817, 0.771, 0.5923], ["B", 0.5949, 0.1002, 0.4653], ["O", 0.3599, 0.7172, 0.8016], ["O", 0.0787, 0.1952, 0.4341], ["B", 0.6141, 0.7909, 0.6309], ["O", 0.864, 0.3783, 0.9857], ["O", 0.6035, 0.4806, 0.5812], ["O", 0.4559, 0.2003, 0.618], ["O", 0.2201, 0.9503, 0.5051], ["B", 0.3859, 0.771, 0.7643], ["O", 0.3625, 0.8734, 0.9198], ["O", 0.8668, 0.9411, 0.5707], ["O", 0.8472, 0.653, 0.9402], ["O", 0.9914, 0.0181, 0.7092], ["B", 0.2102, 0.5449, 0.7473], ["O", 0.4745, 0.7086, 0.7426], ["B", 0.1133, 0.9134, 0.6028], ["B", 0.0413, 0.1931, 0.4734], ["B", 0.7037, 0.9807, 0.6246], ["O", 0.5072, 0.769, 0.5274], ["O", 0.6964, 0.855, 0.5388], ["B", 0.5738, 0.2225, 0.9239], ["O", 0.3284, 0.8447, 0.6568], ["O", 0.1846, 0.9724, 0.6878], ["O", 0.5443, 0.2105, 0.9626], ["O", 0.8236, 0.3668, 0.4395], ["O", 0.0378, 0.7252, 0.9542], ["O", 0.8759, 0.1264, 0.9342], ["B", 0.7467, 0.9383, 0.5628], ["B", 0.5319, 0.2323, 0.5156], ["O", 0.3222, 0.5628, 0.8446], ["O", 0.7536, 0.1233, 0.8145], ["O", 0.5139, 0.0107, 0.4606], ["O", 0.3567, 0.9579, 0.8368], ["B", 0.8112, 0.0329, 0.8349], ["O", 0.506, 0.2462, 0.5541], ["B", 0.2104, 0.2425, 0.6714], ["O", 0.3724, 0.3587, 0.8499], ["O", 0.4633, 0.5226, 0.6316], ["B", 0.3868, 0.7733, 0.5322], ["O", 0.0149, 0.9592, 0.6208], ["O", 0.1869, 0.4506, 0.7223], ["O", 0.6856, 0.621, 0.8959], ["B", 0.3847, 0.7586, 0.9309], ["O", 0.4172, 0.1556, 0.8482], ["O", 0.9175, 0.6885, 0.4808], ["B", 0.6715, 0.8557, 0.825], ["B", 0.9277, 0.3659, 0.4606], ["O", 0.0915, 0.329, 0.7693], ["B", 0.7402, 0.6569, 0.8603], ["B", 0.3917, 0.3214, 0.4628], ["B", 0.2085, 0.6428, 0.526], ["O", 0.8078, 0.4132, 0.5871], ["O", 0.6701, 0.0056, 0.5861], ["B", 0.4346, 0.179, 0.6567], ["O", 0.7665, 0.3728, 0.7087], ["O", 0.4837, 0.7295, 0.9532], ["O", 0.9927, 0.4442, 0.8534], ["O", 0.2313, 0.9987, 0.9577], ["O", 0.8758, 0.1915, 0.7157], ["O", 0.8176, 0.0078, 0.6361], ["B", 0.9923, 0.6788, 0.5141], ["O", 0.3785, 0.6142, 0.6887], ["O", 0.0054, 0.1313, 0.7681], ["B", 0.7825, 0.2368, 0.806], ["O", 0.219, 0.5409, 0.9639], ["O", 0.3366, 0.8626, 0.5547], ["O", 0.9553, 0.2708, 0.4847], ["B", 0.2971, 0.9733, 0.9241], ["O", 0.6239, 0.6994, 0.6561], ["B", 0.4579, 0.91, 0.821], ["B", 0.1274, 0.3525, 0.6106], ["B", 0.7559, 0.1111, 0.9352], ["B", 0.1463, 0.342, 0.7323], ["B", 0.983, 0.1804, 0.9294], ["B", 0.9446, 0.5515, 0.8678], ["B", 0.2741, 0.5607, 0.9279], ["B", 0.7409, 0.5995, 0.9305], ["O", 0.1579, 0.807, 0.6159], ["O", 0.0843, 0.9468, 0.4535], ["O", 0.3959, 0.4946, 0.5656], ["O", 0.0176, 0.3829, 0.5959], ["O", 0.3013, 0.6581, 0.6255], ["O", 0.1551, 0.2469, 0.7084], ["B", 0.7969, 0.4247, 0.6737], ["O", 0.6719, 0.7262, 0.4488], ["B", 0.3302, 0.4621, 0.8659]]}, "definitions": "The barrier for holes is the channel's valence edge less the insulator's, and that for electrons is the insulator's conduction edge less the channel's. By our own rule, the glass's valence edge passes over one filled level for every 20 anions, which in oxides usually puts it 0.2 to 0.7 eV under the highest, and with nitrogen can put it further. Its conduction edge passes over up to as many empty levels that are spread over fewer than ten atoms.", "run_times": ["r²SCAN and HSE06 on the channel's crystal in our DFT code (8 atoms): 227 s on 16 vCPUs (AMD EPYC).", "melt, quench and vibrations of the glass with PET-MAD, 6 runs (130 atoms): 1,594 to 1,760 s each on 4 vCPUs (Intel Xeon).", "r²SCAN relaxation of the glass in our DFT code, 6 runs (130 atoms): 505 to 1,236 s each on 16 vCPUs (AMD EPYC, Intel Xeon).", "levels of the glass in our DFT code, once with HSE06 and twice with dielectric-dependent PBE0, 6 runs (130 atoms): 222 to 370 s each on 16 vCPUs (AMD EPYC, Intel Xeon).", "melt and quench of the insulator on the channel with PET-MAD, 10 runs (259 atoms): 633 to 2,211 s each on 16 vCPUs (AMD EPYC, Intel Xeon).", "r²SCAN relaxation of the stack in our DFT code, 10 runs (259 atoms): 213 to 489 s each on 16 vCPUs (AMD EPYC, Intel Xeon)."]}